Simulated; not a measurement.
{"formula": "YCuSc4S8", "space_group": "R3m", "property": "relaxed structure and formation energy", "method": {"name": "r²SCAN", "program": "dft", "known_error": "On compounds other than oxides and halides in our tests, it missed measured formation enthalpies by 0.06 eV per atom and volumes by 1.6% on average. Its competing phases and elements may have used any of our builds. Put on one zero, their energies agreed within 0.13 meV per atom in nine of ten, but about one magnetic run in fifty ended in another state."}, "notes": ["A learned potential took the relaxation's first steps, and DFT finished it. No distortion of lower symmetry was looked for, except any that an order of spins or orbitals brings, so the crystal may be unstable against one.", "The hull is built from a list of measured and predicted phases of these elements, in the same method. Most of those were relaxed by a learned potential and then loosely by DFT, which in a few left the potential's cell as it was.", "In our tests the cohesive energies of 22 transition metals missed by 0.4 eV per atom on average, and a compound carries its elements' errors in proportion.", "A label such as Sc1 counts that element's sites, in the structure's order.", "Our list of phases has no other structure of this formula, so none was compared.", "r²SCAN puts Cu's and Ag's filled d levels too high, so such a compound's gap is typically 0.6 to 1.1 eV too narrow, and can close."], "structure": {"cell": {"a": 7.514, "c": 18.764}, "sites": [["Y", "3a", 0, 0, 0], ["Cu", "3a", 0, 0, 0.3724], ["Sc", "3a", 0, 0, 0.6245], ["Sc", "9b", 0.1744, 0.8256, 0.8285], ["S", "3a", 0, 0, 0.243], ["S", "3a", 0, 0, 0.7562], ["S", "9b", 0.1652, 0.8348, 0.0855], ["S", "9b", 0.1726, 0.8274, 0.5735]], "relaxed_in": "r²SCAN", "before_relaxation": {"source": "a calculated one from the Alexandria database", "space_group": "R3m", "cell": {"a": 7.536, "c": 18.836}, "sites": [["Y", "3a", 0, 0, 0], ["Cu", "3a", 0, 0, 0.3719], ["Sc", "3a", 0, 0, 0.6247], ["Sc", "9b", 0.1745, 0.8255, 0.8284], ["S", "3a", 0, 0, 0.2429], ["S", "3a", 0, 0, 0.7564], ["S", "9b", 0.1652, 0.8348, 0.0856], ["S", "9b", 0.1724, 0.8276, 0.5734]]}}, "values": {"formation_energy_eV_per_atom": -1.976, "energy_above_hull_meV_per_atom": 65, "cohesive_energy_eV_per_atom": 5.39, "band_gap_eV": 1.25, "gap_is_direct": true, "least_direct_gap_eV": 1.25, "density_g_per_cm3": 3.2, "volume_Å3_per_atom": 21.84, "magnetic_order": "none", "dimensions_of_bonding": 3, "is_polar": true, "nearest_neighbours_Å": {"Cu–S": 2.36, "Sc–S": 2.44, "Y–S": 2.68}, "neighbours": {"Y": "6 S (3 at 2.68 and 3 at 2.73 Å) [YS₆ octahedron, angles 83 to 94°]", "Cu": "4 S (3 at 2.36 and 1 at 2.43 Å) [CuS₄ tetrahedron]", "Sc1": "4 S (3 at 2.44 and 1 at 2.47 Å) [ScS₄ tetrahedron, angles 106 to 113°]", "Sc2": "6 S at 2.55 to 2.64 Å [ScS₆ octahedron, angles 84 to 94°]", "S1": "1 Cu at 2.43 Å and 3 Sc at 2.57 Å", "S2": "4 Sc (1 at 2.47 and 3 at 2.64 Å)", "S3": "1 Cu at 2.36 Å, 2 Sc at 2.55 Å and 1 Y at 2.68 Å", "S4": "3 Sc (1 at 2.44 and 2 at 2.63 Å) and 1 Y at 2.73 Å"}, "shortest_distances_of_other_pairs_Å": {"Sc–Sc": 3.58, "Y–Sc": 3.67}, "lowest_mixture_of_other_formulas": [{"formula": "YSc3S6", "space_group": "C2/m", "share_of_atoms": 0.714, "formation_energy_eV_per_atom": -2.26, "structure_is_from": "our own calculations"}, {"formula": "CuScS2", "space_group": "P3m1", "share_of_atoms": 0.286, "formation_energy_eV_per_atom": -1.493, "structure_is_from": "the Materials Project"}], "energy_above_that_mixture_meV_per_atom": 65}, "notes_on_the_results": {"notes": ["Through its 6 S, Y shares edges with 6 Sc, and corners with 3 Cu and 3 Sc. Through its 4 S, Cu shares corners with 3 Y and 9 Sc. Through its 4 S, Sc1 shares corners with 3 Y and 9 Sc (Sc–S–Sc 121 to 124°). Through its 6 S, Sc2 shares edges with 2 Y and 4 Sc, and corners with 3 Cu and 3 Sc (Sc–S–Sc 121 to 124°).", "The formation energy is relative to hcp Y (ferromagnetic in r²SCAN, unlike the real metal; the moments lower that metal by about 40 meV per Y atom), fcc Cu, hcp Sc (ferromagnetic in r²SCAN, unlike the real metal; the moments lower that metal by about 40 meV per Sc atom) and orthorhombic S₈.", "No moments survive from a start with parallel spins.", "The band gap is direct, at Γ."]}, "run_times": {"relaxation_and_ground_state": ["The learned potential PET-MAD, first guess at the structure, which DFT may not use (14 atoms): 12 s on 4 vCPUs (Intel Xeon).", "r²SCAN single point, 2 runs (14 atoms): 15 s (5×5×5 k-mesh) and 16 s (3×3×3 k-mesh, spin-polarised) on 4 vCPUs (AMD EPYC).", "r²SCAN relaxation (14 atoms, 3×3×3 k-mesh, 5 steps): 14 s on 4 vCPUs (AMD EPYC).", "r²SCAN single point with band energies, 2 runs (14 atoms, 3×3×3 k-mesh): 9 s (bands at 3 k-points) and 18 s (bands at 32 k-points) on 4 vCPUs (AMD EPYC).", "Together these used 5.6 vCPU-minutes."]}}